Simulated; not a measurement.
{"formula": "K2Zn2Be2Si3O11", "space_group": "Imma", "property": "electronic permittivity and Born charges", "method": {"name": "HSE06 perturbation theory, with the ions held, on the structure from r²SCAN", "program": "dft", "known_error": "In our tests of HSE06 on 19 crystals without moments, the electronic permittivity was typically 2% from the measured one, and at worst 35% too low."}, "notes": ["The indices and the reflectance, at normal incidence, hold well below the gap and above the vibrations, and the polarisability is by Clausius and Mossotti's relation. A single permittivity is a mean over directions, and the single index and the reflectance follow from the mean electronic permittivity. The principal indices are listed lowest first, and the birefringence is their spread.", "Tensors have x along a and y in the plane of a and b, and a Born tensor is that of the atom at its site's listed position, with a row for each direction of the field. An element's sites are numbered in the structure's order.", "The structure's stability wasn't tested in HSE06.", "The remaining notes are on the crystal's structure and ground state.", "The gap in r²SCAN is typically 20 to 30% too narrow, by our tests."], "values": {"electronic_permittivity": 2.62, "refractive_index": 1.62, "principal_refractive_indices": [1.611, 1.616, 1.625], "birefringence": 0.014, "reflectance_below_the_gap": 0.056, "electronic_polarisability_Å3_per_formula_unit": 20.3, "electronic_permittivity_tensor": [[2.64, 0, 0], [0, 2.61, 0], [0, 0, 2.6]], "born_charges_e": [{"site": "K1", "mean": 1.2, "tensor": [[1.19, 0, 0], [0, 1.2, 0], [0, 0, 1.2]]}, {"site": "K2", "mean": 1.22, "tensor": [[1.23, 0, 0], [0, 1.22, 0], [0, 0, 1.23]]}, {"site": "Zn", "mean": 2.06, "tensor": [[2.2, 0, 0.03], [0, 2.01, 0], [0.2, 0, 1.96]]}, {"site": "Be", "mean": 1.99, "tensor": [[2.22, 0, 0], [0, 1.76, 0], [0, -0.01, 2.0]]}, {"site": "Si1", "mean": 3.13, "tensor": [[3.07, 0, 0], [0, 3.02, 0], [0, 0, 3.3]]}, {"site": "Si2", "mean": 3.04, "tensor": [[2.84, 0, 0], [0, 3.35, 0.08], [0, 0.2, 2.93]]}, {"site": "O1", "mean": -1.8, "tensor": [[-1.06, 0, 0], [0, -3.0, 0], [0, 0, -1.32]]}, {"site": "O2", "mean": -1.79, "tensor": [[-1.89, 0, 0], [0, -1.7, -0.65], [0, -0.55, -1.78]]}, {"site": "O3", "mean": -1.87, "tensor": [[-1.74, 0, 0], [0, -2.19, 0.68], [0, 0.73, -1.68]]}, {"site": "O4", "mean": -1.79, "tensor": [[-1.85, 0, 0.51], [0, -1.58, 0], [0.47, 0, -1.95]]}, {"site": "O5", "mean": -1.76, "tensor": [[-2.0, 0.21, -0.57], [0.23, -1.44, 0.14], [-0.55, 0.13, -1.84]]}]}, "structure": {"cell": {"a": 6.754, "b": 9.63, "c": 14.974}, "sites": [["K", "4e", 0, 0.25, 0.0507], ["K", "4e", 0, 0.25, 0.6377], ["Zn", "8g", 0.25, 0.0995, 0.25], ["Be", "8f", 0.3255, 0, 0], ["Si", "4e", 0, 0.25, 0.4022], ["Si", "8h", 0, 0.0901, 0.8657], ["O", "4e", 0, 0.25, 0.8259], ["O", "8h", 0, 0.0092, 0.2243], ["O", "8h", 0, 0.1115, 0.464], ["O", "8i", 0.1974, 0.25, 0.3391], ["O", "16j", 0.1995, 0.0652, 0.9209]], "relaxed_in": "r²SCAN", "starting_structure": "a measured one from the Crystallography Open Database"}, "ground_state": {"method": "r²SCAN", "program": "dft", "energy_above_hull_meV_per_atom": 0, "magnetic_order": "none"}, "run_times": {"this_property": ["HSE06 single point (40 atoms, 9 k-points): 13 s on 16 vCPUs (AMD EPYC).", "HSE06 DFPT permittivity and Born charges with their ground state (40 atoms, 9 k-points, further k-points of its own for the field's response): 76 s on 32 vCPUs (AMD EPYC).", "Together these used 44 vCPU-minutes."]}}